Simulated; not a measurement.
{"material": "amorphous Ta₉₂Ti₈ oxide", "family": "optical oxide films and glasses", "design": {"base": "Ta", "second": "Ti", "second_percent": 8, "third": null, "third_percent": 0, "fourth": null, "fourth_percent": 0}, "nominal_atomic_percent": {"O": 71.1, "Ta": 26.59, "Ti": 2.31}, "method": "One cell of this glass, which learned potentials quenched from the melt and DFT then relaxed. One cell's values scatter about the glass's. Springs kept the hot anions from pairing. So fast a quench leaves more disorder than a real glass has, and the composition may really crystallise or unmix. VASP then calculated the cells in r²SCAN+rVV10 at one k-point, without spin. A cell counts as relaxed if no force is over 0.15 eV/Å. A learned potential proposes how the ions follow a strain or a field, and directions in which it slides are pinned. That can leave one cell's modulus a fifth too high. The moduli are Voigt's averages, an upper bound. Neighbours are counted within 1.32 times the cation's usual distance to its three nearest anions, and their means are over the cations. The mean bond length averages each kind of bond's median. The formation energy is from the elements' crystals and molecules, whose runs had their own cutoff and k-meshes, with no correction. The electrons' responses are plain r²SCAN's. The spectrum is of independent electrons on a finer mesh, with the empty bands raised by HSE06's shift. Tauc's line is fitted where α is 30,000 to 200,000 per cm, and no gap is given where it ends well below the cells' lowest transitions. The index is at 633 nm, from ε∞ in a finite field, with that spectrum's dispersion.", "check_against_measurements": {"summary": "Against measurements on dense films and bulk glasses of oxides and oxynitrides, this method's mean error, and its root-mean-square error in a change, were: density 1% low and 5% (45 cases); Young's modulus 18% low and 21% (29 cases); index 1% high and 3% (34 cases); dielectric constant κ 3% low and 37% (76 cases); Tauc gap 13% low and 23% (31 cases, and 1 with no value). Over amorphous materials of all sorts, they were 1% high and 2% for 50 bond lengths, and 1% high and 13% for 53 coordination numbers. No formation energy or thermal conductivity was compared.", "properties": {"density": {"bar": "met", "least_change_taken_as_resolved": "12%"}, "Young's modulus": {"bar": "missed, with an error in a change of 21% (23% among films), against a bar of 11% and 64% for predicting no change", "least_change_taken_as_resolved": "26%"}, "refractive index": {"bar": "missed, with an error in a change of 4.1% among films, against a bar of 3.5% and 19% for predicting no change", "least_change_taken_as_resolved": "7%"}, "dielectric constant κ": {"bar": "missed, with an error in a change of 37% (45% among films), against a bar of 15% and 90% for predicting no change", "least_change_taken_as_resolved": "57%"}, "Tauc gap": {"bar": "missed, with an error in a change of 23%, against a bar of 9% and 39% for predicting no change", "least_change_taken_as_resolved": "26%"}, "mean bond length": {"bar": "missed, with an error in a change of 2.7% among films, against a bar of 2% and 22% for predicting no change", "least_change_taken_as_resolved": "4%"}, "mean coordination number": {"bar": "missed, with an error in a change of 13% (15% among films), against a bar of 10% and 69% for predicting no change", "least_change_taken_as_resolved": "17%"}}}, "atoms_in_the_cell": {"O": 69, "Ta": 26, "Ti": 2}, "density_g_per_cm3": 6.976, "youngs_modulus_gpa": 76.879, "mean_coordination": 5.393, "mean_bond_length_angstrom": 1.931, "formation_energy_ev_per_atom": -3.023, "static_dielectric_constant": 17.275, "refractive_index": 2.071, "tauc_gap_ev": 4.675, "bulk_modulus_gpa": 49.49, "shear_modulus_gpa": 30.972, "electronic_dielectric_constant": 4.113, "hse06_gap_between_levels_at_gamma_ev": 4.653, "failures": [], "structure_from_the_learned_potential": {"cubic_cell_side_angstrom": 11.362, "positions_angstrom": {"O": [[3.295, 7.392, 6.969], [9.154, 3.518, 5.823], [9.571, 10.056, 3.33], [4.667, 9.087, 3.105], [9.432, 5.9, 0.103], [2.211, 1.199, 1.851], [3.32, 7.223, 9.695], [8.27, 10.657, 0.725], [0.067, 4.031, 6.92], [0.569, 7.985, 7.648], [5.574, 7.054, 8.171], [7.073, 1.958, 4.927], [7.299, 5.332, 1.575], [7.76, 9.983, 9.284], [5.446, 5.122, 6.193], [0.372, 3.514, 1.041], [10.076, 7.464, 5.804], [2.375, 3.974, 8.791], [5.232, 9.148, 10.187], [4.32, 1.971, 4.144], [0.713, 10.505, 9.442], [11.061, 5.195, 4.583], [7.546, 0.184, 6.808], [1.228, 1.842, 10.873], [0.005, 11.011, 0.776], [5.987, 0.169, 10.993], [0.823, 10.611, 6.651], [10.074, 5.918, 7.923], [2.815, 4.766, 0.282], [10.34, 3.924, 9.79], [6.814, 2.341, 2.268], [1.943, 8.458, 5.02], [7.308, 5.15, 8.312], [2.301, 8.593, 2.264], [2.158, 2.116, 5.68], [7.14, 3.557, 10.919], [0.889, 5.835, 2.442], [9.844, 8.352, 1.068], [10.086, 7.765, 9.595], [9.927, 1.164, 6.828], [3.163, 6.368, 4.063], [2.802, 10.273, 0.563], [9.22, 2.302, 0.586], [0.957, 5.932, 10.039], [3.146, 9.686, 7.957], [9.423, 3.962, 2.531], [7.259, 8.103, 0.321], [0.53, 2.653, 3.67], [2.721, 4.675, 6.256], [2.729, 3.481, 2.748], [10.268, 1.058, 9.619], [9.235, 6.682, 3.052], [9.761, 9.879, 7.62], [7.507, 2.681, 8.013], [4.816, 4.847, 9.623], [4.022, 2.399, 0.221], [5.683, 7.509, 5.361], [3.158, 0.382, 9.85], [7.471, 8.29, 2.97], [7.937, 9.123, 5.358], [11.234, 8.196, 3.591], [4.861, 0.17, 2.224], [1.013, 1.618, 8.011], [2.55, 11.212, 3.87], [5.218, 2.262, 9.012], [8.178, 5.839, 5.661], [8.069, 7.798, 7.559], [5.792, 9.494, 7.464], [6.153, 10.84, 4.388]], "Ta": [[3.841, 6.058, 5.774], [7.601, 9.767, 7.289], [10.675, 2.43, 10.786], [7.915, 3.517, 1.377], [3.382, 10.357, 2.386], [6.891, 9.868, 10.857], [11.106, 0.197, 7.93], [6.352, 3.772, 9.259], [1.815, 8.999, 6.785], [8.36, 6.932, 1.332], [4.428, 8.437, 8.645], [5.885, 1.193, 3.611], [10.514, 5.937, 9.841], [6.825, 6.314, 6.913], [1.584, 11.264, 10.864], [6.216, 8.907, 4.193], [11.258, 4.236, 2.875], [2.378, 2.958, 0.996], [1.65, 3.236, 7.169], [2.349, 1.821, 3.833], [9.863, 10.113, 1.482], [8.205, 1.972, 6.483], [9.43, 8.206, 4.167], [1.588, 7.392, 3.394], [9.96, 5.181, 6.079], [2.961, 5.385, 9.926]], "Ti": [[4.638, 1.214, 10.359], [10.035, 8.04, 7.772]]}}, "structure_relaxed_by_dft": {"cubic_cell_side_angstrom": 11.201, "positions_angstrom": {"O": [[3.257, 7.16, 7.209], [9.036, 3.523, 5.543], [9.604, 10.035, 3.364], [4.628, 8.948, 2.97], [9.312, 5.762, 0.2], [2.295, 1.072, 1.806], [3.316, 7.217, 9.87], [8.069, 10.58, 0.929], [11.192, 3.95, 6.905], [0.563, 7.801, 7.634], [5.599, 7.032, 8.242], [6.835, 2.028, 4.849], [7.191, 5.338, 1.681], [7.718, 9.903, 9.203], [5.172, 5.152, 6.171], [0.28, 3.274, 1.013], [9.959, 7.286, 5.775], [2.429, 3.96, 8.654], [5.108, 9.194, 10.189], [4.126, 2.041, 3.851], [0.703, 10.246, 9.167], [11.112, 5.083, 4.533], [7.433, 0.237, 6.668], [1.297, 1.857, 10.596], [11.099, 11.183, 0.589], [6.071, 0.401, 10.758], [0.817, 10.32, 6.379], [9.865, 5.798, 7.851], [2.756, 4.661, 0.352], [10.16, 3.769, 9.719], [6.675, 2.368, 2.198], [2.237, 7.784, 5.097], [7.218, 5.127, 8.122], [2.277, 8.431, 2.254], [2.27, 2.093, 5.651], [7.121, 3.626, 10.756], [0.775, 5.71, 2.236], [9.786, 8.375, 1.101], [9.897, 7.612, 9.551], [9.839, 1.142, 6.513], [3.205, 6.05, 3.74], [2.616, 10.01, 0.462], [9.016, 2.17, 0.601], [0.951, 5.82, 9.906], [3.074, 9.547, 7.847], [9.367, 3.878, 2.532], [7.212, 8.035, 0.307], [0.297, 2.255, 3.734], [2.465, 4.721, 6.052], [2.177, 3.44, 2.764], [10.09, 0.952, 9.324], [9.214, 6.642, 3.075], [9.624, 9.735, 7.475], [7.54, 2.684, 7.887], [4.794, 4.846, 9.557], [3.998, 2.379, 0.206], [5.5, 7.5, 5.33], [3.183, 0.343, 9.617], [7.444, 8.236, 2.918], [7.85, 9.024, 5.291], [0.05, 8.113, 3.762], [4.826, 0.114, 2.081], [1.049, 1.536, 7.843], [2.436, 10.913, 3.84], [5.145, 2.316, 8.747], [8.007, 5.781, 5.563], [7.942, 7.722, 7.465], [5.68, 9.439, 7.448], [6.013, 10.735, 4.332]], "Ta": [[3.607, 6.098, 5.614], [7.49, 9.686, 7.226], [10.477, 2.21, 10.649], [7.837, 3.537, 1.381], [3.278, 10.207, 2.265], [6.804, 9.835, 10.764], [10.945, 0.15, 7.659], [6.32, 3.782, 9.098], [1.816, 8.739, 6.717], [8.277, 6.896, 1.377], [4.369, 8.333, 8.647], [5.719, 1.242, 3.482], [10.348, 5.756, 9.756], [6.639, 6.304, 6.746], [1.582, 11.082, 10.531], [6.125, 8.843, 4.105], [0.025, 4.009, 2.885], [2.288, 2.84, 0.926], [1.636, 3.224, 7.098], [2.141, 1.66, 3.845], [9.759, 10.144, 1.502], [8.105, 2.004, 6.292], [9.393, 8.18, 4.154], [1.604, 7.092, 3.264], [9.86, 5.15, 5.96], [2.962, 5.374, 9.865]], "Ti": [[4.629, 1.273, 10.124], [9.857, 7.879, 7.758]]}}, "run_times": ["melt and quench on the learned potential PET-MAD-S 1.6 (with VASP's single points, to correct its pressure), 6 runs (97 to 100 atoms): 4,490 to 9,214 s each on 4 vCPUs (AMD EPYC, Intel Xeon).", "r²SCAN+rVV10 relaxation in VASP, 6 runs (97 to 100 atoms): 540 to 2,455 s each on 16 vCPUs (AMD EPYC, Intel Xeon).", "r²SCAN response to a field in VASP, 4 runs (97 to 100 atoms): 1,569 to 3,670 s each on 16 vCPUs (AMD EPYC).", "r²SCAN+rVV10 force constants in VASP, 4 runs (97 to 100 atoms): 611 to 1,099 s each on 16 vCPUs (AMD EPYC).", "r²SCAN+rVV10 elastic constants in VASP, 6 runs (97 to 100 atoms): 889 to 1,418 s each on 16 vCPUs (AMD EPYC, Intel Xeon).", "HSE06 levels in VASP, 4 runs (97 to 100 atoms): 264 to 354 s each on 16 vCPUs (AMD EPYC, Intel Xeon).", "r²SCAN optical spectrum in VASP, 4 runs (97 to 100 atoms): 375 to 970 s each on 16 vCPUs (AMD EPYC)."]}